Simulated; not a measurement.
{"formula": "Zr3Rh2PdZn3", "space_group": "P-62m", "property": "relaxed structure and formation energy", "method": {"name": "r²SCAN", "program": "dft", "known_error": "On alloys and other crystals with few anions or none in our tests, it missed measured formation enthalpies by 0.05 eV per atom and volumes by 1.5% on average. Its competing phases and elements may have used any of our builds. Put on one zero, their energies agreed within 0.13 meV per atom in nine of ten, but about one magnetic run in fifty ended in another state."}, "notes": ["A learned potential took the relaxation's first steps, and DFT finished it. No distortion of lower symmetry was looked for, except any that an order of spins or orbitals brings, so the crystal may be unstable against one.", "The hull is built from a list of measured and predicted phases of these elements, in the same method. Most of those were relaxed by a learned potential and then loosely by DFT, which in a few left the potential's cell as it was.", "In our tests the cohesive energies of 22 transition metals missed by 0.4 eV per atom on average, and a compound carries its elements' errors in proportion.", "The states at the Fermi level are averaged over about 0.1 eV.", "Our list of phases has no other structure of this formula, so none was compared."], "values": {"formation_energy_eV_per_atom": -0.683, "energy_above_hull_meV_per_atom": 8, "cohesive_energy_eV_per_atom": 4.73, "band_gap_eV": 0.0, "states_at_fermi_level_per_eV_per_atom": 0.63, "unenhanced_sommerfeld_coefficient_mJ_per_K2_per_mol_of_atoms": 1.48, "density_g_per_cm3": 8.54, "volume_Å3_per_atom": 16.9, "magnetic_order": "none", "dimensions_of_bonding": 3, "is_polar": false, "nearest_neighbours_Å": {"Pd–Zn": 2.56, "Rh–Zn": 2.66, "Zr–Rh": 2.77}, "neighbours": {"Zr": "4 Rh at 2.77 Å, 6 Zn (2 at 2.90 and 4 at 3.08 Å), 1 Pd at 2.92 Å and 2 Zr at 3.42 Å", "Rh": "3 Zn at 2.66 Å and 6 Zr at 2.77 Å", "Pd": "6 Zn at 2.56 Å and 3 Zr at 2.92 Å", "Zn": "2 Pd at 2.56 Å, 2 Rh at 2.66 Å and 6 Zr (2 at 2.90 and 4 at 3.08 Å)"}, "shortest_distances_of_other_pairs_Å": {"Zn–Zn": 3.3, "Rh–Rh": 3.42, "Pd–Pd": 3.42}, "lowest_mixture_of_other_formulas": [{"formula": "ZrRhZn", "space_group": "Cmcm", "share_of_atoms": 0.667, "formation_energy_eV_per_atom": -0.735, "structure_is_from": "Alexandria"}, {"formula": "ZrPdZn", "space_group": "P-62m", "share_of_atoms": 0.333, "formation_energy_eV_per_atom": -0.6, "structure_is_from": "our own calculations"}], "energy_above_that_mixture_meV_per_atom": 8}, "structure": {"cell": {"a": 7.17, "c": 3.416}, "sites": [["Zr", "3f", 0.407, 0, 0], ["Rh", "2d", "1/3", "2/3", 0.5], ["Pd", "1a", 0, 0, 0], ["Zn", "3g", 0.7342, 0, 0.5]], "relaxed_in": "r²SCAN", "before_relaxation": {"source": "a calculated one from the Open Quantum Materials Database", "space_group": "P-62m", "cell": {"a": 7.275, "c": 3.377}, "sites": [["Zr", "3f", 0.4039, 0, 0], ["Rh", "2d", "1/3", "2/3", 0.5], ["Pd", "1a", 0, 0, 0], ["Zn", "3g", 0.7318, 0, 0.5]]}}, "notes_on_the_results": {"notes": ["The formation energy is relative to ω-Zr (lower in r²SCAN than its usual form), fcc Rh, fcc Pd (ferromagnetic in r²SCAN, unlike the real metal; the moments lower that metal by about 10 meV per Pd atom) and hcp Zn.", "No lower state came from starting with parallel or opposed spins."]}, "run_times": {"relaxation_and_ground_state": ["The learned potential PET-MAD, first guess at the structure, which DFT may not use (9 atoms): 18 s on 4 vCPUs (AMD EPYC).", "r²SCAN single point, 9 runs: from 10 s (9 atoms, 360 k-points, light settings) to 48 s (18 atoms, 5×5×5 k-mesh, spin-polarised, light settings) on 4 vCPUs, summing to 3.2 min.", "r²SCAN single point, 3 runs (18 atoms, 180 k-points, spin-polarised, light settings): 25 to 28 s each on 16 vCPUs (AMD EPYC), summing to 79 s.", "r²SCAN relaxation (9 atoms, 275 k-points, 5 steps): 27 s on 4 vCPUs (Intel Xeon).", "r²SCAN single point with band energies (9 atoms, 432 k-points, bands at 140 k-points): 12 s on 16 vCPUs (AMD EPYC).", "Together these used 40 vCPU-minutes."]}}